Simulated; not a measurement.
{"formula": "Nb4MoRh5", "space_group": "Pmmm", "property": "relaxed structure and formation energy", "method": {"name": "r²SCAN", "program": "dft", "known_error": "On alloys and other crystals with few anions or none in our tests, it missed measured formation enthalpies by 0.05 eV per atom and volumes by 1.5% on average. Its competing phases and elements may have used any of our builds. Put on one zero, their energies agreed within 0.13 meV per atom in nine of ten, but about one magnetic run in fifty ended in another state."}, "notes": ["A learned potential took the relaxation's first steps, and DFT finished it. No distortion of lower symmetry was looked for, except any that an order of spins or orbitals brings, so the crystal may be unstable against one.", "The hull is built from a list of measured and predicted phases of these elements, in the same method. Most of those were relaxed by a learned potential and then loosely by DFT, which in a few left the potential's cell as it was.", "In our tests the cohesive energies of 22 transition metals missed by 0.4 eV per atom on average, and a compound carries its elements' errors in proportion.", "The states at the Fermi level are averaged over about 0.1 eV.", "A label such as Nb1 counts that element's sites, in the structure's order.", "The formation energy is relative to bcc Nb, bcc Mo and fcc Rh.", "Our list of phases has no other structure of this formula, so none was compared."], "values": {"formation_energy_eV_per_atom": -0.399, "energy_above_hull_meV_per_atom": 44, "cohesive_energy_eV_per_atom": 6.26, "band_gap_eV": 0.0, "states_at_fermi_level_per_eV_per_atom": 0.81, "unenhanced_sommerfeld_coefficient_mJ_per_K2_per_mol_of_atoms": 1.9, "density_g_per_cm3": 10.59, "volume_Å3_per_atom": 15.4, "magnetic_order": "none", "dimensions_of_bonding": 3, "is_polar": false, "nearest_neighbours_Å": {"Rh–Rh": 2.72, "Nb–Mo": 2.74, "Nb–Rh": 2.76}, "neighbours": {"Nb1": "1 Mo at 2.74 Å, 8 Rh (4 at 2.76 and 4 at 2.81 Å) and 3 Nb (2 at 2.82 and 1 at 2.90 Å) [cuboctahedron]", "Nb2": "8 Rh (4 at 2.78 and 4 at 2.79 Å) and 4 Nb (2 at 2.82, 1 at 2.88 and 1 at 2.90 Å) [cuboctahedron]", "Mo": "2 Nb at 2.74 Å, 8 Rh at 2.75 Å and 2 Mo at 2.82 Å [cuboctahedron]", "Rh1": "8 Nb at 2.79 Å and 4 Rh (2 at 2.82 and 2 at 2.86 Å) [cuboctahedron]", "Rh2": "4 Rh (1 at 2.72, 2 at 2.82 and 1 at 2.86 Å), 4 Mo at 2.75 Å and 4 Nb at 2.76 Å [cuboctahedron]", "Rh3": "8 Nb (4 at 2.78 and 4 at 2.81 Å) and 4 Rh (2 at 2.82 and 2 at 2.86 Å) [cuboctahedron]"}, "lowest_mixture_of_other_formulas": [{"formula": "NbRh3", "space_group": "P6_3/mmc", "share_of_atoms": 0.544, "formation_energy_eV_per_atom": -0.582, "structure_is_from": "the Materials Project"}, {"formula": "Nb6Mo5Rh", "space_group": "Immm", "share_of_atoms": 0.24, "formation_energy_eV_per_atom": -0.202, "structure_is_from": "Alexandria"}, {"formula": "Nb2Rh", "space_group": "P4_2/mnm", "share_of_atoms": 0.216, "formation_energy_eV_per_atom": -0.365, "structure_is_from": "Alexandria"}], "energy_above_that_mixture_meV_per_atom": 44}, "structure": {"cell": {"a": 2.817, "b": 3.861, "c": 14.16}, "sites": [["Nb", "2q", 0, 0, 0.1937], ["Nb", "2q", 0, 0, 0.3983], ["Mo", "1a", 0, 0, 0], ["Rh", "1h", 0.5, 0.5, 0.5], ["Rh", "2t", 0.5, 0.5, 0.0961], ["Rh", "2t", 0.5, 0.5, 0.2979]], "relaxed_in": "r²SCAN", "before_relaxation": {"source": "a calculated one from the Alexandria database", "space_group": "Pmmm", "cell": {"a": 2.838, "b": 3.889, "c": 14.295}, "sites": [["Nb", "2q", 0, 0, 0.1942], ["Nb", "2q", 0, 0, 0.3986], ["Mo", "1a", 0, 0, 0], ["Rh", "1h", 0.5, 0.5, 0.5], ["Rh", "2t", 0.5, 0.5, 0.0959], ["Rh", "2t", 0.5, 0.5, 0.2978]]}}, "notes_on_the_results": {"notes": ["No lower state came from starting with parallel or opposed spins."]}, "run_times": {"relaxation_and_ground_state": ["The learned potential PET-MAD, first guess at the structure, which DFT may not use (10 atoms): 13 s on 4 vCPUs (AMD EPYC).", "r²SCAN single point, 18 runs (10 atoms): from 9 s (200 k-points, light settings) to 37 s (200 k-points, spin-polarised, light settings) on 4 vCPUs (AMD EPYC), summing to 6.7 min.", "r²SCAN single point, 4 runs (20 atoms, spin-polarised, light settings): from 9 s (108 k-points) to 15 s (100 k-points) on 16 vCPUs (AMD EPYC), summing to 53 s.", "r²SCAN relaxation, 2 runs (10 atoms): 12 s (252 k-points, 5 steps) and 16 s (594 k-points, 4 steps) on 16 vCPUs (AMD EPYC).", "r²SCAN single point with band energies (10 atoms, 280 k-points, bands at 282 k-points): 14 s on 16 vCPUs (AMD EPYC).", "Together these used 53 vCPU-minutes."]}}